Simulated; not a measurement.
{"formula": "Rh2(C2H4ON)4(PF6)·2H2O", "space_group": "P-1", "property": "a calculation that gave no result", "of": {"calculation": "a fit to the energies of spin orders", "settings": {"transition": "Curie"}}, "method": {"name": "a fit to the energies of spin orders, for the crystal as relaxed in r²SCAN+rVV10", "program": "The DFT code for the ground state"}, "notes": ["The remaining notes are on the crystal's structure and ground state.", "r²SCAN+rVV10 can choose the wrong magnetic order, or give one to a crystal that really has none."], "caution": "The crystal's structure or ground state is in some doubt; see the notes after the results.", "structure": {"cell": {"a": 6.549, "b": 7.623, "c": 9.476, "alpha": 91.48, "beta": 92.31, "gamma": 110.44}, "sites": [["N", "2i", 0.1103, 0.6566, 0.7092], ["N", "2i", 0.3119, 0.5843, 0.3856], ["H", "2i", 0.1077, 0.7497, 0.7868], ["H", "2i", 0.1958, 0.045, 0.4169], ["H", "2i", 0.2108, 0.165, 0.2872], ["H", "2i", 0.2463, 0.4722, 0.9502], ["H", "2i", 0.3792, 0.7172, 0.9328], ["H", "2i", 0.3729, 0.153, 0.7176], ["H", "2i", 0.4478, 0.5623, 0.3526], ["H", "2i", 0.4261, 0.9266, 0.2048], ["H", "2i", 0.4394, 0.97, 0.6329], ["H", "2i", 0.5009, 0.5552, 0.8732], ["Rh", "2i", 0.0749, 0.3824, 0.4672], ["C", "2i", 0.231, 0.5563, 0.7413], ["C", "2i", 0.3189, 0.7573, 0.3793], ["C", "2i", 0.3477, 0.5792, 0.883], ["C", "2i", 0.4957, 0.8984, 0.3049], ["P", "1a", 0, 0, 0], ["O", "2i", 0.1715, 0.8111, 0.4334], ["O", "2i", 0.2331, 0.1757, 0.3891], ["O", "2i", 0.2506, 0.4312, 0.6551], ["F", "2i", 0.015, 0.1214, 0.8622], ["F", "2i", 0.1428, 0.1894, 0.0936], ["F", "2i", 0.2218, 0.9662, 0.9616]], "relaxed_in": "r²SCAN+rVV10", "starting_structure": "a measured one from the Crystallography Open Database"}, "ground_state": {"method": "r²SCAN+rVV10", "program": "dft", "energy_above_hull_meV_per_atom": 139, "magnetic_order": "ferromagnetic", "kind_of_order_is_decided_in_this_method": false}, "notes_on_the_results": {"notes": ["The calculation in r²SCAN+rVV10 gave no ordering temperature. The couplings were to be fitted to the energies of collinear orders. 13 runs were made, in cells of up to 94 atoms, of which 5 are left out, for moments that changed their sizes or directions. The k-meshes have 24 to 48 points. That leaves too few to fix the couplings, so there are no values. Spins that turn over or change size with their order don't follow a Heisenberg model.", "The remaining notes are on the crystal's structure and ground state.", "The magnetic order is undecided, since the lowest states are too close to rank with confidence.", "Where a spin is spread over several atoms, as here, the gap in r²SCAN+rVV10 was typically about half of HSE06's in our tests."]}, "run_times": {"this_calculation": ["r²SCAN+rVV10 single point, 17 runs (spin-polarised): from 20 s (94 atoms, 24 k-points) to 48 s (94 atoms, 36 k-points) on 16 vCPUs (AMD EPYC), summing to 9.4 min."]}}